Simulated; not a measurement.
{"formula": "Mg8Sn", "space_group": "I4/mmm", "property": "Mössbauer parameters", "of": {"nucleus": "119Sn"}, "method": {"name": "r²SCAN", "program": "dft", "known_error": "In our tests its isomer shifts missed 27 measured ones by 0.12 mm/s on average, and its splittings were typically a quarter off, and too large for tin(II)."}, "notes": ["The parameters are for atoms at rest. Velocities are for the γ ray of 23.87 keV. The splitting has the sign of eQVzz, for the excited level's tabulated quadrupole moment Q of −132 mb (Stone, IAEA, INDC(NDS)-0833, 2021).", "The isomer shift is against CaSnO₃ or SnO₂, from the density at the nucleus by a straight line that is fitted to the measured shifts of 27 sites. How well it ranks similar crystals hasn't been tested.", "Spin–orbit coupling is left out, which can move the gradients at and beside Sn. In our tests it moved some heavy elements' by next to nothing, and Bi's in Bi₂Se₃ by over half."], "structure": {"cell": {"a": 9.582, "c": 4.425}, "sites": [["Mg", "8h", 0.3338, 0.3338, 0], ["Mg", "8i", 0.3334, 0, 0], ["Sn", "2a", 0, 0, 0]], "relaxed_in": "r²SCAN", "starting_structure": "a calculated one from the Alexandria database"}, "values": {"sites": {"Sn": {"isomer_shift_mm_per_s": 2.13, "quadrupole_splitting_mm_per_s": 0.42, "Vzz_1e21_V_per_m2": -5.09, "asymmetry": 0, "Vzz_axis": "along c"}}}, "ground_state": {"method": "r²SCAN", "program": "dft", "energy_above_hull_meV_per_atom": 44, "magnetic_order": "none"}, "notes_on_the_results": {"notes": ["By Löwdin's projections, Sn's valence shell holds 1.83 s and 4.26 p electrons, of which the p orbital along the axis of Vzz holds 1.45 electrons, and the two across it 1.40 each on average. These counts move charge from anions to cations, so they compare only between sites with like neighbours, and to about 0.03 electron. In our tests an imbalance of under 0.2 electron followed the gradient poorly. In a few test crystals an s electron was worth about +3.6 mm/s of shift, and a p electron −0.4."]}, "run_times": {"this_property": ["r²SCAN single point with electric field gradients (9 atoms, 2,187 k-points): 14 s on 16 vCPUs (AMD EPYC).", "r²SCAN single point with electric field gradients (9 atoms, 1,029 k-points): 20 s on 4 vCPUs (AMD EPYC).", "r²SCAN single point (9 atoms, 648 k-points): 23 s on 4 vCPUs (AMD EPYC).", "Together these used 6.6 vCPU-minutes."]}}